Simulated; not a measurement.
{"material": "ScSi on diamond(001)", "family": "contacts to diamond", "design": {"semiconductor": "diamond", "face": "(001)", "contact": "ScSi", "termination": null}, "name": "ScSi on diamond(001)", "semiconductor": "diamond", "semiconductor_face": "(001)", "contact": "ScSi", "contact_structure": "CrB type", "contact_space_group": "Cmcm", "spin": "none, so any magnetic order is left out", "terminating_element": null, "segregated_element": null, "method": "Periodic cells of alternating semiconductor and contact, each with two interfaces and its own orientation of the contact, which takes the strain. The learned potential PET-MAD chose each cell's endings and arrangement. Our DFT code then relaxed all but the semiconductor's middle in r²SCAN (PAW, 480 eV). A barrier joins r²SCAN's Fermi level to the bulk's HSE06 band edges through the electrostatic potential in that middle, with spin–orbit coupling in the valence edge. It and the interface energy are means of the cell's two interfaces. The interface energy is against the bulk semiconductor and the strained contact, whose strain energy is the learned potential's, at the chemical potentials given, which are in the middle of any range that is left free, and against the pure element for any added atoms. That with no reservoir has each cell at the potentials that favour it least, of those that the two crystals allow. A relaxation has settled once its forces are under 0.12 eV/Å and the next step promises under 0.03 eV, or once they are under 0.35 eV/Å and two steps have gained under 0.03 eV.", "check_against_measurements": {"summary": "This method failed its comparison with measurements on such contacts. Against published hole barriers of 38 contacts on bare or terminated diamond, it was 0.62 eV off (root mean square), and 0.31 eV too high on average. The difference between two contacts or terminations was 0.66 eV off, which ties with the 0.67 eV of predicting none. Compounds and interface energies are unchecked. That comparison came before terminated faces were made to keep their order, and a rerun of most of those cases was no better. The calculated gap is 5.30 eV, against a measured 5.47 (as quoted by Baumann and Nemanich, Journal of Applied Physics 83, 2072, 1998). So these values are this method's, and aren't known to be a real contact's.", "properties": {}}, "notes": ["with one cell, the barrier is that of the arrangement found, and another search could give a different one", "every interface is clean and at 0 K; the search lets the outer 3 to 4 Å of each crystal mix, which for a reactive metal can take up most or all of the contact, as that may be only 11 Å thick", "the search is short and can miss the lowest arrangement, and the barriers have no image lowering or band bending", "the k-mesh is shifted to leave out the zone's centre, so states at a band's very edge aren't sampled; a negative barrier means that the Fermi level lies in the band, and its size is rough", "VASP supplied the band edges' small steps from the k-mesh to the true extrema, and the spin–orbit shift"], "electron_barrier_eV": 3.83, "hole_barrier_eV": 1.47, "hse06_band_gap_eV": 5.3, "interface_energy_J_per_m2": 2.03, "interface_energy_with_no_reservoir_J_per_m2": 2.78, "values_are": "means over the cells", "cells_without_a_result": 0, "barrier_standard_error_eV": 0.14, "barrier_standard_error_is": "from the 0.14 eV by which such a contact's cells usually scatter", "chemical_potentials_against_the_elements_eV": {"C": 0.0, "Sc": -0.89, "Si": -0.89}, "cells": [{"contact_face": "(110)", "contact_strains_percent": [3.1, -5.6], "area_angstrom2": 38.0, "formula": "C132Sc16Si12", "electron_barrier_eV": 3.83, "hole_barrier_eV": 1.47, "interface_energy_J_per_m2": 2.03, "k_mesh": [6, 4, 1], "largest_force_eV_per_angstrom": 0.235, "relaxation_settled": true, "thickest_mixed_layer_angstrom": 0.0, "contact_atoms": 28, "contact_atoms_over_3.6_angstrom_from_the_semiconductors": 20, "structure_from_the_learned_potential": {"lattice_angstrom": [[5.035, 0.0, 0.0], [0.0, 7.553, 0.0], [-1.198, -1.89, 33.013]], "species": ["Si", "Si", "Si", "Si", "Sc", "Sc", "Sc", "Sc", "C", "C", "C", "C", "C", "C", "C", "C", "C", "C", "C", "C", "C", "C", "C", "C", "C", "C", "C", "C", "C", "C", "C", "C", "C", "C", "C", "C", "C", "C", "C", "C", "C", "C", "C", "C", "C", "C", "C", "C", "C", "C", "C", "C", "C", "C", "C", "C", "C", "C", "C", "C", "C", "C", "C", "C", "C", "C", "C", "C", "C", "C", "C", "C", "C", "C", "C", "C", "C", "C", "C", "C", "C", "C", "C", "C", "C", "C", "C", "C", "C", "C", "C", "C", "C", "C", "C", "C", "C", "C", "C", "C", "C", "C", "C", "C", "C", "C", "C", "C", "C", "C", "C", "C", "C", "C", "C", "C", "C", "C", "C", "C", "C", "C", "C", "C", "C", "C", "C", "C", "C", "C", "C", "C", "C", "C", "C", "C", "C", "C", "C", "C", "Sc", "Sc", "Sc", "Sc", "Si", "Si", "Si", "Si", "Sc", "Sc", "Sc", "Sc", "Si", "Si", "Si", "Si", "Sc", "Sc", "Sc", "Sc"], "cartesian_positions_angstrom": [[1.373, 1.831, -12.601], [1.374, 5.71, -12.601], [4.977, 3.771, -12.264], [4.967, 7.549, -12.007], [2.554, 3.77, -11.122], [2.518, 7.55, -10.683], [0.026, 5.386, -10.069], [0.025, 2.166, -10.064], [3.39, 3.769, -8.899], [1.661, 3.777, -8.902], [3.332, 6.307, -8.851], [3.331, 1.246, -8.85], [1.707, 6.312, -8.843], [1.71, 1.24, -8.839], [3.681, 2.519, -8.033], [3.676, 5.028, -8.042], [1.362, 5.031, -8.037], [1.362, 2.525, -8.039], [3.679, 7.554, -8.007], [1.366, 7.552, -8.001], [0.003, 5.038, -7.213], [5.044, 2.514, -7.211], [5.043, -0.001, -7.207], [2.518, 2.528, -7.028], [2.522, 5.025, -7.033], [2.522, -0.001, -7.008], [5.039, 3.775, -6.289], [0.002, 6.294, -6.278], [0.003, 1.259, -6.278], [2.52, 3.78, -6.174], [2.52, 6.29, -6.173], [2.52, 1.256, -6.172], [1.248, 6.292, -5.332], [3.795, 3.781, -5.338], [3.791, 1.259, -5.336], [1.249, 1.26, -5.335], [1.247, 3.775, -5.339], [3.792, 6.289, -5.337], [1.244, 2.516, -4.449], [3.79, 5.039, -4.446], [1.246, 5.032, -4.449], [1.246, 7.555, -4.445], [3.791, 2.518, -4.451], [3.79, -0.003, -4.448], [2.518, 0.0, -3.561], [2.518, 2.518, -3.561], [2.518, 5.036, -3.561], [0.0, 0.0, -3.561], [0.0, 2.518, -3.561], [0.0, 5.036, -3.561], [2.518, 1.259, -2.67], [2.518, 3.777, -2.67], [2.518, 6.294, -2.67], [0.0, 1.259, -2.67], [0.0, 3.777, -2.67], [5.036, 6.294, -2.67], [3.777, 6.294, -1.78], [3.777, 1.259, -1.78], [3.777, 3.777, -1.78], [1.259, 6.294, -1.78], [1.259, 1.259, -1.78], [1.259, 3.777, -1.78], [3.777, 7.553, -0.89], [3.777, 2.518, -0.89], [3.777, 5.036, -0.89], [1.259, 7.553, -0.89], [1.259, 2.518, -0.89], [1.259, 5.036, -0.89], [0.0, 5.036, 0.0], [0.0, 0.0, 0.0], [0.0, 2.518, 0.0], [2.518, 5.036, 0.0], [2.518, 0.0, 0.0], [2.518, 2.518, 0.0], [0.0, 6.294, 0.89], [0.0, 1.259, 0.89], [0.0, 3.777, 0.89], [2.518, 6.294, 0.89], [2.518, 1.259, 0.89], [2.518, 3.777, 0.89], [1.259, 3.777, 1.78], [1.259, 6.294, 1.78], [1.259, 1.259, 1.78], [3.777, 3.777, 1.78], [3.777, 6.294, 1.78], [3.777, 1.259, 1.78], [1.259, 5.036, 2.67], [1.259, 7.553, 2.67], [1.259, 2.518, 2.67], [3.777, 5.036, 2.67], [3.777, 7.553, 2.67], [3.777, 2.518, 2.67], [2.518, 2.518, 3.561], [2.518, 5.036, 3.561], [2.518, 0.0, 3.561], [5.036, 2.518, 3.561], [5.036, 5.036, 3.561], [5.036, 0.0, 3.561], [2.52, 1.258, 4.444], [2.521, 6.294, 4.443], [2.525, 3.777, 4.446], [0.002, 6.296, 4.456], [0.005, 1.258, 4.455], [-0.002, 3.776, 4.454], [1.277, 1.265, 5.341], [1.274, 3.778, 5.333], [3.763, 6.3, 5.337], [1.277, 6.29, 5.338], [3.764, 1.253, 5.336], [3.766, 3.775, 5.347], [1.278, 5.034, 6.228], [1.277, 7.553, 6.224], [3.766, 2.506, 6.223], [1.275, 2.523, 6.229], [3.763, 5.045, 6.223], [3.768, 7.553, 6.234], [0.0, 5.036, 7.062], [-0.0, 2.514, 7.064], [0.007, 7.551, 7.072], [2.524, 5.037, 7.169], [2.524, 2.514, 7.169], [2.517, 7.553, 7.172], [0.004, 3.775, 7.896], [0.006, 6.298, 7.922], [0.004, 1.252, 7.921], [2.521, 3.777, 8.09], [2.526, 1.256, 8.099], [2.529, 6.295, 8.098], [1.163, 3.77, 8.888], [3.879, 3.78, 8.894], [1.168, 6.3, 8.924], [3.884, 1.256, 8.929], [3.886, 6.3, 8.929], [1.164, 1.253, 8.924], [0.823, 5.015, 9.73], [0.821, 2.532, 9.735], [4.235, 5.023, 9.74], [4.23, 2.534, 9.738], [4.176, 7.554, 9.789], [0.87, -0.0, 9.796], [2.508, 5.94, 10.956], [2.508, 1.611, 10.958], [0.018, 3.775, 11.571], [5.016, 7.547, 12.013], [2.606, 3.77, 12.895], [2.594, 7.548, 13.151], [1.161, 1.936, 13.49], [1.163, 5.607, 13.491], [3.785, 1.931, 14.629], [3.784, 5.608, 14.624], [1.305, 3.768, 15.574], [1.27, 7.55, 15.58], [3.907, 3.769, 16.696], [3.889, 7.547, 16.685], [2.483, 1.882, 17.215], [2.463, 5.66, 17.206], [0.066, 1.877, 18.32], [0.03, 5.66, 18.33], [2.589, 3.82, 19.277], [2.588, 7.497, 19.273]]}, "structure_relaxed_in_r2scan": {"lattice_angstrom": [[5.035, 0.0, 0.0], [0.0, 7.553, 0.0], [-1.108, -1.887, 33.185]], "species": ["Si", "Si", "Si", "Si", "Sc", "Sc", "Sc", "Sc", "C", "C", "C", "C", "C", "C", "C", "C", "C", "C", "C", "C", "C", "C", "C", "C", "C", "C", "C", "C", "C", "C", "C", "C", "C", "C", "C", "C", "C", "C", "C", "C", "C", "C", "C", "C", "C", "C", "C", "C", "C", "C", "C", "C", "C", "C", "C", "C", "C", "C", "C", "C", "C", "C", "C", "C", "C", "C", "C", "C", "C", "C", "C", "C", "C", "C", "C", "C", "C", "C", "C", "C", "C", "C", "C", "C", "C", "C", "C", "C", "C", "C", "C", "C", "C", "C", "C", "C", "C", "C", "C", "C", "C", "C", "C", "C", "C", "C", "C", "C", "C", "C", "C", "C", "C", "C", "C", "C", "C", "C", "C", "C", "C", "C", "C", "C", "C", "C", "C", "C", "C", "C", "C", "C", "C", "C", "C", "C", "C", "C", "C", "C", "Sc", "Sc", "Sc", "Sc", "Si", "Si", "Si", "Si", "Sc", "Sc", "Sc", "Sc", "Si", "Si", "Si", "Si", "Sc", "Sc", "Sc", "Sc"], "cartesian_positions_angstrom": [[1.351, 1.855, -12.666], [1.353, 5.702, -12.67], [4.93, 3.778, -12.258], [4.936, 7.554, -12.04], [2.522, 3.78, -11.12], [2.491, 7.554, -10.687], [0.019, 5.414, -10.09], [0.018, 2.14, -10.089], [3.38, 3.777, -8.891], [1.66, 3.777, -8.891], [3.338, 6.304, -8.863], [3.339, 1.248, -8.86], [1.702, 6.309, -8.854], [1.701, 1.244, -8.854], [3.682, 2.523, -8.03], [3.68, 5.032, -8.03], [1.361, 5.034, -8.026], [1.362, 2.52, -8.028], [3.685, 7.551, -8.022], [1.352, 7.552, -8.012], [0.002, 5.036, -7.207], [5.04, 2.516, -7.208], [5.034, -0.0, -7.217], [2.524, 2.523, -7.034], [2.522, 5.027, -7.031], [2.52, 0.001, -7.022], [5.036, 3.776, -6.291], [0.003, 6.298, -6.288], [0.001, 1.254, -6.289], [2.519, 3.774, -6.177], [2.522, 6.29, -6.181], [2.521, 1.264, -6.179], [1.249, 6.295, -5.342], [3.795, 3.774, -5.34], [3.793, 1.261, -5.342], [1.246, 1.261, -5.343], [1.243, 3.774, -5.339], [3.792, 6.293, -5.34], [1.244, 2.515, -4.451], [3.791, 5.034, -4.453], [1.244, 5.036, -4.454], [1.246, 7.554, -4.452], [3.792, 2.516, -4.451], [3.789, 0.001, -4.452], [2.518, 0.0, -3.561], [2.518, 2.518, -3.561], [2.518, 5.036, -3.561], [0.0, 0.0, -3.561], [0.0, 2.518, -3.561], [0.0, 5.036, -3.561], [2.518, 1.259, -2.67], [2.518, 3.777, -2.67], [2.518, 6.294, -2.67], [0.0, 1.259, -2.67], [0.0, 3.777, -2.67], [5.036, 6.294, -2.67], [3.777, 6.294, -1.78], [3.777, 1.259, -1.78], [3.777, 3.777, -1.78], [1.259, 6.294, -1.78], [1.259, 1.259, -1.78], [1.259, 3.777, -1.78], [3.777, 7.553, -0.89], [3.777, 2.518, -0.89], [3.777, 5.036, -0.89], [1.259, 7.553, -0.89], [1.259, 2.518, -0.89], [1.259, 5.036, -0.89], [0.0, 5.036, 0.0], [0.0, 0.0, 0.0], [0.0, 2.518, 0.0], [2.518, 5.036, 0.0], [2.518, 0.0, 0.0], [2.518, 2.518, 0.0], [0.0, 6.294, 0.89], [0.0, 1.259, 0.89], [0.0, 3.777, 0.89], [2.518, 6.294, 0.89], [2.518, 1.259, 0.89], [2.518, 3.777, 0.89], [1.259, 3.777, 1.78], [1.259, 6.294, 1.78], [1.259, 1.259, 1.78], [3.777, 3.777, 1.78], [3.777, 6.294, 1.78], [3.777, 1.259, 1.78], [1.259, 5.036, 2.67], [1.259, 7.553, 2.67], [1.259, 2.518, 2.67], [3.777, 5.036, 2.67], [3.777, 7.553, 2.67], [3.777, 2.518, 2.67], [2.518, 2.518, 3.561], [2.518, 5.036, 3.561], [2.518, 0.0, 3.561], [5.036, 2.518, 3.561], [5.036, 5.036, 3.561], [5.036, 0.0, 3.561], [2.515, 1.258, 4.444], [2.514, 6.295, 4.444], [2.517, 3.776, 4.446], [-0.001, 6.293, 4.454], [-0.002, 1.26, 4.455], [-0.006, 3.776, 4.457], [1.271, 1.256, 5.341], [1.27, 3.774, 5.34], [3.76, 6.298, 5.338], [1.271, 6.289, 5.341], [3.759, 1.253, 5.339], [3.759, 3.776, 5.346], [1.273, 5.034, 6.232], [1.273, 7.549, 6.228], [3.762, 2.511, 6.228], [1.271, 2.514, 6.229], [3.761, 5.042, 6.229], [3.76, 7.552, 6.234], [-0.002, 5.036, 7.069], [-0.002, 2.515, 7.07], [0.0, 7.552, 7.069], [2.518, 5.033, 7.177], [2.517, 2.52, 7.173], [2.514, 7.554, 7.177], [0.0, 3.776, 7.917], [-0.002, 6.298, 7.922], [-0.001, 1.252, 7.922], [2.514, 3.775, 8.102], [2.518, 1.26, 8.096], [2.517, 6.296, 8.097], [1.167, 3.782, 8.906], [3.864, 3.776, 8.908], [1.16, 6.299, 8.915], [3.876, 1.26, 8.918], [3.875, 6.298, 8.918], [1.16, 1.26, 8.915], [0.816, 5.027, 9.743], [0.818, 2.535, 9.741], [4.215, 5.023, 9.749], [4.217, 2.532, 9.751], [4.175, 7.555, 9.776], [0.859, 0.003, 9.778], [2.501, 5.918, 10.977], [2.502, 1.638, 10.976], [0.028, 3.778, 11.576], [5.033, 7.552, 12.007], [2.618, 3.778, 12.928], [2.624, 7.554, 13.145], [1.168, 1.924, 13.554], [1.166, 5.63, 13.558], [3.784, 1.912, 14.682], [3.782, 5.645, 14.686], [1.35, 3.776, 15.647], [1.335, 7.556, 15.657], [3.951, 3.779, 16.748], [3.937, 7.554, 16.754], [2.508, 1.89, 17.317], [2.494, 5.666, 17.324], [0.075, 1.888, 18.413], [0.06, 5.669, 18.424], [2.665, 3.8, 19.386], [2.663, 7.533, 19.39]]}}], "notes_on_the_results": {"notes": ["the search could add or remove atoms at the chemical potentials given, as if from a reservoir, and the interface energy includes what that gained; had the two crystals been their only source, with pure elements left over, the same cells would give 2.78 J/m², or less if those elements reacted in turn"]}, "run_times": ["structure search with the learned potential PET-MAD, 4 runs (145 to 228 atoms): 946 to 1,496 s each on 16 vCPUs (AMD EPYC).", "r²SCAN relaxation in our DFT code (160 atoms): 290 s on 16 vCPUs (AMD EPYC).", "r²SCAN single point in our DFT code (160 atoms): 265 s on 16 vCPUs (AMD EPYC)."]}